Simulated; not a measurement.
{"formula": "C5H10ClN3", "space_group": "P2_1/c", "property": "electric field gradients and quadrupole couplings", "method": {"name": "r²SCAN+rVV10", "program": "dft", "known_error": "In our tests on 74 crystals, 83 quadrupole couplings of various elements lay typically 10% from the measured ones, and within 25% four times in five, though small ones can be far off."}, "notes": ["The gradients are for atoms at rest. Vzz is the tensor's principal value of largest size. A coupling is the size of eQVzz/h, for the isotope's tabulated quadrupole moment Q (Stone, IAEA, INDC(NDS)-0833, 2021). A site's number counts its element's sites in the structure's order.", "Our tests had no ²H, and no ¹⁴N in a molecule. Where water or a CH₃, NH₃ or NH₄ group turns, a measured coupling is an average, and can be far smaller.", "The remaining notes are on the crystal's structure and ground state.", "In a crystal of molecules, the gap in r²SCAN+rVV10 was typically 35 to 45% narrower than by G₀W₀ in our tests."], "values": {"sites": {"C1": {"Vzz_1e21_V_per_m2": -1.54, "asymmetry": 0.05}, "C2": {"Vzz_1e21_V_per_m2": 3.57, "asymmetry": 0.33}, "C3": {"Vzz_1e21_V_per_m2": -0.89, "asymmetry": 0.58}, "C4": {"Vzz_1e21_V_per_m2": -2.08, "asymmetry": 0.6}, "C5": {"Vzz_1e21_V_per_m2": -1.9, "asymmetry": 0.06}, "H1": {"Vzz_1e21_V_per_m2": 2.98, "asymmetry": 0.1, "isotope": "2H", "quadrupole_coupling_size_MHz": 0.206, "highest_NQR_line_MHz": 0.16}, "H2": {"Vzz_1e21_V_per_m2": 2.64, "asymmetry": 0.01, "isotope": "2H", "quadrupole_coupling_size_MHz": 0.183, "highest_NQR_line_MHz": 0.137}, "H3": {"Vzz_1e21_V_per_m2": 2.01, "asymmetry": 0.03, "isotope": "2H", "quadrupole_coupling_size_MHz": 0.139, "highest_NQR_line_MHz": 0.105}, "H4": {"Vzz_1e21_V_per_m2": 2.55, "asymmetry": 0.06, "isotope": "2H", "quadrupole_coupling_size_MHz": 0.176, "highest_NQR_line_MHz": 0.135}, "H5": {"Vzz_1e21_V_per_m2": 2.72, "asymmetry": 0.03, "isotope": "2H", "quadrupole_coupling_size_MHz": 0.188, "highest_NQR_line_MHz": 0.143}, "H6": {"Vzz_1e21_V_per_m2": 2.81, "asymmetry": 0.02, "isotope": "2H", "quadrupole_coupling_size_MHz": 0.194, "highest_NQR_line_MHz": 0.146}, "H7": {"Vzz_1e21_V_per_m2": 2.65, "asymmetry": 0.06, "isotope": "2H", "quadrupole_coupling_size_MHz": 0.183, "highest_NQR_line_MHz": 0.14}, "H8": {"Vzz_1e21_V_per_m2": 2.69, "asymmetry": 0.03, "isotope": "2H", "quadrupole_coupling_size_MHz": 0.186, "highest_NQR_line_MHz": 0.141}, "H9": {"Vzz_1e21_V_per_m2": 2.84, "asymmetry": 0.15, "isotope": "2H", "quadrupole_coupling_size_MHz": 0.196, "highest_NQR_line_MHz": 0.155}, "H10": {"Vzz_1e21_V_per_m2": 2.86, "asymmetry": 0.1, "isotope": "2H", "quadrupole_coupling_size_MHz": 0.197, "highest_NQR_line_MHz": 0.153}, "N1": {"Vzz_1e21_V_per_m2": 2.31, "asymmetry": 0.56, "isotope": "14N", "quadrupole_coupling_size_MHz": 1.14, "highest_NQR_line_MHz": 1.02}, "N2": {"Vzz_1e21_V_per_m2": -6.6, "asymmetry": 0.24, "isotope": "14N", "quadrupole_coupling_size_MHz": 3.26, "highest_NQR_line_MHz": 2.64}, "N3": {"Vzz_1e21_V_per_m2": -3.54, "asymmetry": 0.6, "isotope": "14N", "quadrupole_coupling_size_MHz": 1.75, "highest_NQR_line_MHz": 1.57}, "Cl": {"Vzz_1e21_V_per_m2": -1.18, "asymmetry": 0.41, "Vzz_axis": "at 63° to the line to its nearest atom, an H", "isotope": "35Cl", "quadrupole_coupling_size_MHz": 2.33, "highest_NQR_line_MHz": 1.2}}}, "structure": {"cell": {"a": 4.503, "b": 9.112, "c": 17.648, "beta": 104.69}, "sites": [["C", "4e", 0.0627, 0.0507, 0.359], ["C", "4e", 0.1022, 0.2277, 0.4682], ["C", "4e", 0.11, 0.6303, 0.0921], ["C", "4e", 0.1179, 0.0932, 0.2892], ["C", "4e", 0.3438, 0.6175, 0.8258], ["H", "4e", 0.0445, 0.1877, 0.2526], ["H", "4e", 0.0795, 0.129, 0.0574], ["H", "4e", 0.1487, 0.7222, 0.9464], ["H", "4e", 0.2033, 0.1868, 0.9393], ["H", "4e", 0.226, 0.5515, 0.0626], ["H", "4e", 0.2463, 0.6369, 0.5135], ["H", "4e", 0.2873, 0.1641, 0.506], ["H", "4e", 0.2884, 0.6988, 0.1292], ["H", "4e", 0.373, 0.5159, 0.7193], ["H", "4e", 0.4736, 0.7169, 0.8249], ["N", "4e", 0.0686, 0.6993, 0.4805], ["N", "4e", 0.2061, 0.5819, 0.8814], ["N", "4e", 0.2954, 0.5147, 0.7693], ["Cl", "4e", 0.4946, 0.0122, 0.1112]], "relaxed_in": "r²SCAN+rVV10", "starting_structure": "a measured one from the Crystallography Open Database"}, "ground_state": {"method": "r²SCAN+rVV10", "program": "dft", "energy_above_hull_meV_per_atom": 127, "magnetic_order": "none"}, "notes_on_the_results": {"notes": ["By Löwdin's projections, Cl's p orbital along the axis of Vzz holds 1.93 electrons, and the two across it 1.89 each on average. These counts move charge from anions to cations, so they compare only between sites with like neighbours, and to about 0.03 electron. In our tests an imbalance of under 0.2 electron followed the gradient poorly."]}, "run_times": {"this_property": ["r²SCAN+rVV10 single point with electric field gradients (76 atoms, 56 k-points): 20 s on 16 vCPUs (AMD EPYC).", "r²SCAN+rVV10 single point (76 atoms, 56 k-points): 52 s on 16 vCPUs (Intel Xeon).", "Together these used 19 vCPU-minutes."]}}